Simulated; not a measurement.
{"formula": "VO2", "space_group": "C2/m", "property": "infrared spectrum", "method": {"name": "r²SCAN+U (U = 1 eV on V), from the harmonic vibrations at Γ and the Born charges, with those charges from Berry phases, and with the electronic permittivity in HSE06", "program": "dft", "known_error": "In our tests of r²SCAN on 200 measured infrared and Raman lines of 41 crystals, half of the frequencies were within 1.6% and nine in ten within 7%, soft ones worst, but no intensity was compared with a measurement; none of those tests was on a magnet."}, "notes": ["In our tests HSE06's electronic permittivity was 5% below the measured one in MnO, and 7 to 25% below PBEsol+U's in four oxides.", "By symmetry, the optical modes are 6Ag + 3Bg, seen in Raman spectra alone; and 2Au + 4Bu, seen in infrared spectra alone.", "Only a few kinds of bond are examined in naming a mode's motion, so it may also stretch others.", "The lines are at their harmonic, transverse frequencies. Stability away from Γ wasn't calculated. Intensities are areas, averaged over directions and for a mole of the formula as it's written. A relative one has the largest as 100, and is null where symmetry forbids the line. Brackets give the direction of the field that is absorbed. Only the main shares of the kinetic energy are given.", "The remaining notes are on the crystal's structure and ground state.", "A crystal with this formula and space group has been made, but this one began from another, predicted structure, and needn't have the same arrangement of atoms.", "r²SCAN+U can choose the wrong magnetic order, or give one to a crystal that really has none.", "A U can give moments to a compound with one d electron that really has none, as it does the metal SrVO₃, and VO₂, whose ions really pair."], "caution": "The crystal's structure or ground state is in some doubt; see the notes after the results.", "structure": {"cell": {"a": 10.151, "b": 3.831, "c": 3.633, "beta": 109.94}, "sites": [["V", "4i", 0.1346, 0, 0.3434], ["O", "4i", 0.0869, 0, 0.8354], ["O", "4i", 0.3286, 0, 0.5717]], "relaxed_in": "r²SCAN+U (U = 1 eV on V)", "starting_structure": "a calculated one from the Alexandria database"}, "values": {"infrared_active_lines": 6, "strongest_line_cm-1": 547, "its_intensity_km_per_mol": 2002, "total_intensity_km_per_mol": 4735, "highest_polar_longitudinal_frequency_cm-1": 923, "lines": [{"frequency_cm-1": 198, "symmetry": "Ag", "relative_intensity": null, "raman_active": true, "kinetic_energy": "V 79%, O 21%"}, {"frequency_cm-1": 232, "symmetry": "Bg", "relative_intensity": null, "raman_active": true, "kinetic_energy": "V 63%, O 37%"}, {"frequency_cm-1": 265, "symmetry": "Bg", "relative_intensity": null, "raman_active": true, "kinetic_energy": "O 64%, V 36%"}, {"frequency_cm-1": 267, "symmetry": "Ag", "relative_intensity": null, "raman_active": true, "kinetic_energy": "O 84%, V 16%"}, {"frequency_cm-1": 317, "symmetry": "Bu (⊥ b)", "relative_intensity": 33, "raman_active": false, "kinetic_energy": "O 76%, V 24%"}, {"frequency_cm-1": 328, "symmetry": "Au (∥ b)", "relative_intensity": 18, "raman_active": false, "kinetic_energy": "O 73%, V 27%"}, {"frequency_cm-1": 368, "symmetry": "Ag", "relative_intensity": null, "raman_active": true, "kinetic_energy": "V 65%, O 35%"}, {"frequency_cm-1": 373, "symmetry": "Bu (⊥ b)", "relative_intensity": 13, "raman_active": false, "kinetic_energy": "O 77%, V 23%"}, {"frequency_cm-1": 473, "symmetry": "Au (∥ b)", "relative_intensity": 52, "raman_active": false, "kinetic_energy": "O 89%", "motion": "stretches V–O"}, {"frequency_cm-1": 486, "symmetry": "Ag", "relative_intensity": null, "raman_active": true, "kinetic_energy": "O 77%, V 23%"}, {"frequency_cm-1": 547, "symmetry": "Bu (⊥ b)", "relative_intensity": 100, "raman_active": false, "kinetic_energy": "O 85%", "motion": "stretches V–O"}, {"frequency_cm-1": 599, "symmetry": "Ag", "relative_intensity": null, "raman_active": true, "kinetic_energy": "O 91%", "motion": "stretches V–O"}, {"frequency_cm-1": 629, "symmetry": "Bu (⊥ b)", "relative_intensity": 21, "raman_active": false, "kinetic_energy": "O 84%, V 16%", "motion": "stretches V–O"}, {"frequency_cm-1": 630, "symmetry": "Bg", "relative_intensity": null, "raman_active": true, "kinetic_energy": "O 99%", "motion": "stretches V–O"}, {"frequency_cm-1": 714, "symmetry": "Ag", "relative_intensity": null, "raman_active": true, "kinetic_energy": "O 92%", "motion": "stretches V–O"}]}, "ground_state": {"method": "r²SCAN+U", "program": "dft", "energy_above_hull_meV_per_atom": 18, "magnetic_order": "ferromagnetic"}, "notes_on_the_results": {"notes": ["The Born charges, as means over directions and each element's atoms, are 4.97 for V and −2.49 for O. A line's dipole needn't follow from the mean Born charges, since their principal values run from 3.57 to 6.63 for V and from −5.24 to −0.78 for O.", "The remaining notes are on the crystal's structure and ground state.", "The crystal lies 18 meV per atom above another structure of this formula, one from our own calculations in space group P2_1/c.", "Another structure of this formula, a measured one (COD 3000344) in space group P2_1/c, lies 9 meV per atom below the crystal.", "The gap depends on the magnetic order: on the k-points of the final runs in r²SCAN+U, an order with opposed spins at +10.1 meV per V has a gap about 0.5 eV wider than the given order's."]}, "run_times": {"this_property": ["r²SCAN+U finite-difference Γ-point phonons with their ground state (6 atoms, 336 k-points, spin-polarised): 53 s on 16 vCPUs (AMD EPYC).", "r²SCAN+U single point with Berry-phase polarisation, 13 runs (6 atoms, 10×10×10 k-mesh, spin-polarised): 12 to 46 s each on 16 vCPUs, summing to 4.4 min.", "HSE06 single point (6 atoms, 120 k-points, spin-polarised): 14 min on 16 vCPUs (AMD EPYC).", "HSE06 DFPT permittivity and Born charges with their ground state (6 atoms, 120 k-points, further k-points of its own for the field's response, spin-polarised): 90 s on 16 vCPUs (AMD EPYC).", "Together these used 5.6 vCPU-hours."]}}